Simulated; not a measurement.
{"formula": "SrTeO4", "space_group": "P2/c", "property": "electric field gradients and quadrupole couplings", "method": {"name": "r²SCAN", "program": "dft", "known_error": "In our tests on 74 crystals, 83 quadrupole couplings of various elements lay typically 10% from the measured ones, and within 25% four times in five, though small ones can be far off."}, "notes": ["The gradients are for atoms at rest. Vzz is the tensor's principal value of largest size. A coupling is the size of eQVzz/h, for the isotope's tabulated quadrupole moment Q (Stone, IAEA, INDC(NDS)-0833, 2021). A site's number counts its element's sites in the structure's order.", "Spin–orbit coupling is left out, which can move the gradients at and beside Te. In our tests it moved some heavy elements' by next to nothing, and Bi's in Bi₂Se₃ by over half.", "The remaining notes are on the crystal's structure and ground state.", "The gap in r²SCAN is typically 20 to 30% too narrow, by our tests."], "structure": {"cell": {"a": 5.471, "b": 6.084, "c": 5.274, "beta": 93.17}, "sites": [["Sr", "2e", 0, 0.1851, 0.25], ["Te", "2f", 0.5, 0.6529, 0.25], ["O", "4g", 0.2623, 0.1499, 0.6396], ["O", "4g", 0.3123, 0.4122, 0.0564]], "relaxed_in": "r²SCAN", "starting_structure": "a guess, made by putting other elements into another crystal's structure, and relaxing or resizing it with learned potentials"}, "values": {"sites": {"Sr": {"Vzz_1e21_V_per_m2": -7.78, "asymmetry": 0.51, "isotope": "87Sr", "quadrupole_coupling_size_MHz": 57.3, "highest_NQR_line_MHz": 9.36}, "Te": {"Vzz_1e21_V_per_m2": 14.4, "asymmetry": 0.78}, "O1": {"Vzz_1e21_V_per_m2": 14.6, "asymmetry": 0.17, "Vzz_axis": "towards a neighbouring Te", "isotope": "17O", "quadrupole_coupling_size_MHz": 9.04, "highest_NQR_line_MHz": 2.7}, "O2": {"Vzz_1e21_V_per_m2": 11.1, "asymmetry": 0.76, "Vzz_axis": "at 34° to its shortest bond (to Te)", "isotope": "17O", "quadrupole_coupling_size_MHz": 6.84, "highest_NQR_line_MHz": 1.88}}}, "ground_state": {"method": "r²SCAN", "program": "dft", "energy_above_hull_meV_per_atom": 69, "magnetic_order": "none"}, "notes_on_the_results": {"notes": ["By Löwdin's projections, O1's p orbital along the axis of Vzz holds 1.43 electrons, and the two across it 1.81 each on average; O2's p orbital along the axis of Vzz holds 1.49 electrons, and the two across it 1.77 each on average. These counts move charge from anions to cations, so they compare only between sites with like neighbours, and to about 0.03 electron. In our tests such counts followed large changes of a gradient, but not always those of about 10%.", "The remaining notes are on the crystal's structure and ground state.", "The crystal lies 69 meV per atom above another structure of this formula, a measured one (COD 2020520) in space group Pbcn."]}, "run_times": {"this_property": ["r²SCAN single point with electric field gradients (12 atoms, 224 k-points): 13 s on 4 vCPUs (AMD EPYC).", "r²SCAN single point (12 atoms, 224 k-points): 12 s on 4 vCPUs (AMD EPYC).", "Together these used 1.7 vCPU-minutes."]}}